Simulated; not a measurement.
{"formula": "Mg5Ag4Au", "space_group": "P4/mmm", "property": "orbital make-up of the electronic states", "method": {"name": "r²SCAN, with Löwdin's projections of the states", "program": "our DFT code", "known_error": "In our tests on 61 crystals, our DFT code and VASP agreed within 0.05 eV on a centre and 1 point on a share nine times in ten, but another choice of orbitals often changes a share by 10 to 60% of itself, and typically moves a centre by 0.1 eV, or by 0.3 for an early metal's d and 0.7 for a metal's p."}, "notes": ["Our DFT code projects the states on free atoms' orbitals, made orthogonal by Löwdin's method, and our own script averages over energy, so counts and shares are approximate.", "A shell's centre is the mean energy of the middle 80% of its filled states, over all its element's atoms, and its marks are the means around their 10% and 90% points. Its count includes its share of the bonds, so a formally empty shell has one too.", "Energies are from the Fermi level, and states are counted down to −12 eV. A shell may have gaps between its marks, so its centre is a mean and needn't be a level. Weight in a distant band can pull a mark far out, and the centre too.", "Densities of states are of both spins, and are converged to about 5%, except beside narrow peaks and in dips. Those at the Fermi level are averaged over about 0.1 eV, so beside a steep edge they take in its tail.", "These states are calculated without spin–orbit coupling, which would split Au 5d."], "caution": "Some of these results are doubtful; see the notes after them.", "structure": {"cell": {"a": 3.305, "c": 16.387}, "sites": [["Mg", "1a", 0, 0, 0], ["Mg", "2g", 0, 0, 0.2015], ["Mg", "2g", 0, 0, 0.4038], ["Ag", "2h", 0.5, 0.5, 0.1008], ["Ag", "2h", 0.5, 0.5, 0.3015], ["Au", "1d", 0.5, 0.5, 0.5]], "relaxed_in": "r²SCAN", "starting_structure": "a calculated one from the Alexandria database"}, "values": {"filled_shells": {"Ag 4d": {"electrons_per_atom": 9.9, "centre_eV": -5.38, "lower_mark_eV": -6.1, "upper_mark_eV": -4.6}, "Au 5d": {"electrons_per_atom": 9.8, "centre_eV": -5.1, "lower_mark_eV": -6.1, "upper_mark_eV": -4.0}}, "states_at_the_fermi_level_per_eV_per_atom": 0.26, "mean_states_per_eV_per_atom_in_ranges_from_the_fermi_level": {"−1.5 to 0 eV": 0.3, "−0.3 to 0 eV": 0.27, "0 to 0.3 eV": 0.27, "0 to 1.5 eV": 0.25}, "shares_at_the_fermi_level_percent": {"Ag 4d": 4, "Au 5d": 2, "the rest": 95}, "states_at_the_fermi_level_per_eV_per_atom_of_its_element": {"Ag 4d": 0.024, "Au 5d": 0.04}}, "ground_state": {"method": "r²SCAN", "program": "our DFT code", "energy_above_hull_meV_per_atom": 6, "magnetic_order": "none"}, "notes_on_the_results": {"notes": ["Within 1.5 eV of the Fermi level the density of states, per eV and atom and averaged over about 0.1 eV, is highest (0.32) at −1.00 eV. Within 1.5 eV of the Fermi level it is lowest (0.23) at +0.85 eV.", "The rest of the states lies in shells that aren't named, such as most elements' outer s, or in no orbital, as between the atoms. At the Fermi level it is so large that the named shells are a poor description. Most metals' empty p shells aren't projected on, so their neighbours' counts and shares take in part of that weight."]}, "run_times": {"this_property": ["Our DFT code, r²SCAN single point with density of states (10 atoms, 363 k-points, 1,600-point k-mesh for the density of states): 19 s on 16 vCPUs (AMD EPYC)."]}}